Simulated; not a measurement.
{"formula": "CdVO3", "space_group": "Pnma", "property": "orbital make-up of the electronic states", "method": {"name": "r²SCAN+U (U = 1 eV on V), with Löwdin's projections of the states", "program": "our DFT code", "known_error": "In our tests on eleven compounds of Cr to Ni, VASP's U, which acts on other orbitals than our DFT code's, gave the d states 1 to 9 points more of the valence edge, in one made the lowest empty state another band's, and moved the d states' centre up by up to 0.4 eV and the anion's p down by up to 0.6 in the five where those were compared, while another choice of orbitals often changes a share by 10 to 60% of itself."}, "notes": ["Our DFT code projects the states on free atoms' orbitals, made orthogonal by Löwdin's method, and our own script averages over energy, so counts and shares are approximate.", "A shell's centre is the mean energy of the middle 80% of its filled states, over all its element's atoms, and its marks are the means around their 10% and 90% points. Its count includes its share of the bonds, so a formally empty shell has one too.", "What a shell has below the lowest energy that is counted, as in the 2s bands of N, O and F, is left out, so its count can be short.", "In our tests against measurement (in arXiv:1505.05245 and arXiv:2007.11150), r²SCAN put the d states of Zn and Cd 1.6 to 3.2 eV too high.", "Energies are from the valence-band top, and states are counted down to −12 eV, or −17 for Cd 4d. A shell may have gaps between its marks, so its centre is a mean and needn't be a level. Weight in a distant band can pull a mark far out, and the centre too.", "The U lowers the filled states of the shell that it acts on and raises the empty ones, so these figures depend on its size.", "The shares of the highest filled and the lowest empty state are means over any states that are degenerate with them. Those within 0.3 eV can differ, since a flatter band nearby can outweigh that state.", "The rest of the states lies in shells that aren't named, such as most elements' outer s, or in no orbital, as between the atoms. Most metals' empty p shells aren't projected on, so their neighbours' counts and shares take in part of that weight.", "The remaining notes are on the crystal's structure and ground state.", "r²SCAN+U can choose the wrong magnetic order, or give one to a crystal that really has none.", "A U can give moments to a compound with one d electron that really has none, as it does the metal SrVO₃, and VO₂, whose ions really pair."], "caution": "The crystal's structure or ground state is in some doubt; see the notes after the results.", "values": {"filled_shells": {"Cd 4d": {"electrons_per_atom": 9.9, "centre_eV": -7.55, "lower_mark_eV": -7.9, "upper_mark_eV": -5.7}, "V 3d": {"electrons_per_atom": 2.9, "centre_eV": -3.5, "lower_mark_eV": -6.1, "upper_mark_eV": -0.2}, "O 2p": {"electrons_per_atom": 5.0, "centre_eV": -3.54, "lower_mark_eV": -6.2, "upper_mark_eV": -1.6}}, "shares_within_0.3_eV_of_the_valence_band_top_percent": {"V 3d": 64, "O 2p": 32, "Cd 4d": 1, "the rest": 3}, "shares_within_0.3_eV_of_the_conduction_band_bottom_percent": {"V 3d": 83, "O 2p": 16, "the rest": 1}, "shares_of_the_highest_filled_state_percent": {"V 3d": 58, "O 2p": 38, "Cd 4d": 1, "the rest": 3}, "shares_of_the_lowest_empty_state_percent": {"V 3d": 87, "O 2p": 12, "the rest": 1}}, "structure": {"cell": {"a": 5.294, "b": 7.655, "c": 5.264}, "sites": [["Cd", "4c", 0.0368, 0.25, 0.4946], ["V", "4a", 0, 0, 0], ["O", "4c", 0.4694, 0.25, 0.589], ["O", "8d", 0.2151, 0.546, 0.6934]], "relaxed_in": "r²SCAN+U (U = 1 eV on V)", "starting_structure": "a calculated one from the Materials Project"}, "ground_state": {"method": "r²SCAN+U", "program": "our DFT code", "energy_above_hull_meV_per_atom": 45, "magnetic_order": "antiferromagnetic"}, "notes_on_the_results": {"notes": ["The remaining notes are on the crystal's structure and ground state.", "The crystal lies 45 meV per atom above another structure of this formula, a measured one (COD 1521695) in space group Pnma too but with its atoms arranged differently.", "The electrons with a U may settle in several states, and this is the lowest that a search found in this cell."]}, "run_times": {"this_property": ["Our DFT code, r²SCAN+U single point with density of states (20 atoms, 144 k-points, 968-point k-mesh for the density of states, spin-polarised): 1.8 min on 16 vCPUs (AMD EPYC)."]}}